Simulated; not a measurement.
{"formula": "Ag3TaS4", "space_group": "P-43m", "property": "point defect", "of": {"defect": "Ag vacancy"}, "method": {"name": "r²SCAN+rVV10 supercell at one k-point, searched from several starting structures in PBEsol, corrected for its size, and set against HSE06's band edges", "program": "VASP 6.6.1, with our DFT code for the band edges and the permittivity, and pydefect 0.10.1 for the correction"}, "notes": ["Charges from +1 to −1 were calculated, in a supercell of 48 atoms whose images lie 10.4 Å apart. There, at one mean-value k-point, away from Γ, VASP relaxed five defect structures with PBEsol, and then, with r²SCAN+rVV10, the best at each charge that the defect held. A relaxation stops, often at its first step in the second functional, once it is predicted to gain under 4 meV more in the first or 8 meV in the second, and that gain is counted. One that runs out of steps may have up to 50 meV left. The size correction (after Kumagai and Oba) uses a static permittivity of 4.9.", "The remaining notes are on the crystal's structure and ground state.", "r²SCAN+rVV10 puts Cu's and Ag's filled d levels too high, so such a compound's gap is typically 0.6 to 1.1 eV too narrow, and can close."], "caution": "Some of these results are doubtful; see the notes after them.", "values": {"host_band_gap_eV": 2.78, "stable_charges": [0, -1], "transition_levels": [{"charges": "0/-1", "above_valence_band_eV": 0.3, "below_conduction_band_eV": 2.48, "kind": "probably a shallow acceptor"}], "formation_energy_with_fermi_level_at_valence_band_top_eV": {"0": 1.24, "-1": 1.54}, "formation_energy_with_fermi_level_in_mid_gap_eV": 0.15, "growth_for_these_energies": {"favours_the_defect": "most", "chemical_potentials_from_elements_at_0_K_eV": {"Ag": -0.12}, "in_equilibrium_with": ["the phases into which the crystal would decompose, in its place", "solid Ag₂S from the Materials Project", "solid AgS₂ (structure by analogy)"]}, "opposite_growth": {"chemical_potentials_from_elements_at_0_K_eV": {"Ag": 0.0}, "in_equilibrium_with": ["the phases into which the crystal would decompose, in its place", "elemental Ag"], "adds_to_formation_energy_eV": 0.12}, "unpaired_electrons": {"0": 1, "-1": 0}}, "structure": {"cell": {"a": 6.015}, "sites": [["Ag", "3c", 0, 0.5, 0.5], ["Ta", "1b", 0.5, 0.5, 0.5], ["S", "4e", 0.2762, 0.2762, 0.2762]], "relaxed_in": "r²SCAN+rVV10", "starting_structure": "a calculated one, made by putting other elements into a structure from the Materials Project or the Crystallography Open Database and relaxing it with the learned potential PET-OMat"}, "ground_state": {"method": "r²SCAN+rVV10", "program": "our DFT code", "energy_above_hull_meV_per_atom": 34, "magnetic_order": "none"}, "notes_on_the_results": {"notes": ["Aligned by the mean electrostatic potential, HSE06's valence-band top lies 0.41 eV below r²SCAN+rVV10's, and its conduction-band bottom 0.36 eV above r²SCAN+rVV10's, whose gap is 2.01 eV with the supercell's settings. These values leave out spin–orbit coupling, which narrows the ground state's gap by 0.05 eV. Unless it is said below, a deep level stays put while those edges move, so its depth changes by that edge's shift.", "At a charge of 0 the hole has a wide orbital made of the band's own states, so that hole's energy is counted from the valence-band top, and moves with it from r²SCAN to HSE06.", "At a charge of −1, its 4 nearest S (at first 2.53 Å away) move about 0.1 Å inwards, and its 2 nearest Ta (at first 3.01 Å away) move by under 0.05 Å on average. At a charge of 0, with one unpaired electron, its 4 nearest S (at first 2.53 Å away) move about 0.1 Å inwards, and its 2 nearest Ta (at first 3.01 Å away) move by under 0.05 Å on average.", "These energies put the crystal 34 meV per atom above its competing phases of other formulas, so it is taken as level with them, which narrows the chemical potentials' range or fixes them.", "The following capture's numbers are only for information, and aren't settled, since a carrier has a wide orbital, which so small a cell confines. At a charge of 0 the defect can capture an electron from the conduction-band bottom, which frees 2.48 eV. The atoms then move, by 0.9 amu^½ Å in mass-weighted distance, and give 0.03 eV to phonons, so the emission peaks at 2.44 eV. They relax too little within the cell for the phonons' energy to be told from noise, but by a classical estimate the band is 0.10 eV wide at half its height at 300 K. As it came, that energy is 35 meV, for a Huang–Rhys factor of 0.9, which is only for information. The two states' parabolas cross 46.5 eV up, which is the classical barrier to capture without light. Any error in HSE06's gap passes into these energies.", "With the Fermi level at the valence-band top, the formation energy is 1.44 eV at a charge of +1. By these runs that charge is never stable, and in a larger cell the defect may not keep it.", "With the Fermi level less than 1.24 eV below the conduction-band bottom its energy is below zero, so it would form until it had pushed the Fermi level back.", "The level (0/−1) is probably shallow, since nearly all of its depth is the correction for the cell's size. HSE06 often makes so wide a gap too narrow, by a few tenths of an eV or, in the widest, by over 2 eV, so levels may lie further from one edge or both than is given, and one just inside the true gap may be missed. The edges' error also passes into the formation energies of charged states, and of those with a shallow or localised carrier."], "on_the_method": {"known_error": "This sort of defect wasn't checked systematically, but donors' levels deeper than 0.1 eV were 0.4 eV from measured ones on average, and anion vacancies' 0.6 eV; formation energies were 0.5 eV off for Schottky and Frenkel pairs, nearly all in halides, and a like calculation of neutral oxygen vacancies was 0.8 eV off."}}, "run_times": {"this_property": ["Our DFT code, r²SCAN single point, 2 runs (8 atoms): 7 s (54 k-points) and 8 s (256 k-points) on 4 vCPUs (AMD EPYC).", "Our DFT code, r²SCAN single point with band energies, 3 runs (8 atoms, 54 k-points): from 7 s (bands at 6 k-points) to 11 s (bands at 4 k-points) on 4 vCPUs, summing to 26 s.", "Our DFT code, HSE06 single point with band energies (8 atoms, 54 k-points, bands at 2 k-points): 42 s on 16 vCPUs (AMD EPYC).", "Our DFT code, r²SCAN single point with band energies (8 atoms, 5×5×5 k-mesh, bands at 4 k-points): 6 s on 4 vCPUs (AMD EPYC).", "Our DFT code, r²SCAN DFPT Γ-point phonons, permittivity and Born charges with their ground state (8 atoms, 5×5×5 k-mesh, further k-points of its own for the field's response): 24 s on 16 vCPUs (AMD EPYC).", "pydefect, finite-size charge corrections, 8 runs: 2 to 3 s each on 4 vCPUs, summing to 17 s.", "Its runs, timed or not, include those on the perfect crystal, and any on an element, but not those behind its hull of competing phases."]}}